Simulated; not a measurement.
{"formula": "Rh4PtZn2Sn", "space_group": "P4/mmm", "property": "relaxed structure and formation energy", "method": {"name": "r²SCAN", "program": "dft", "known_error": "On alloys and other crystals with few anions or none in our tests, it missed measured formation enthalpies by 0.05 eV per atom and volumes by 1.5% on average. Its competing phases and elements may have used any of our builds. Put on one zero, their energies agreed within 0.13 meV per atom in nine of ten, but about one magnetic run in fifty ended in another state."}, "notes": ["The values with spin–orbit coupling rest on a further run, with no atom moved. All the others leave it out.", "The hull is built from a list of measured and predicted phases of these elements, in the same method. Most of those were relaxed by a learned potential and then loosely by DFT, which in a few left the potential's cell as it was.", "In our tests the cohesive energies of 22 transition metals missed by 0.4 eV per atom on average, and a compound carries its elements' errors in proportion.", "The states at the Fermi level are averaged over about 0.1 eV.", "A label such as Zn1 counts that element's sites, in the structure's order.", "The formation energy is relative to fcc Rh, fcc Pt, hcp Zn and grey Sn.", "Our list of phases has no other structure of this formula, so none was compared.", "r²SCAN puts grey tin, the reference for Sn, about 0.1 eV per atom too far below white tin, the metal (against the real difference in Mehl et al., arXiv:2010.07168). So a metal's formation energy can be about 0.1 eV too high for each Sn atom, as our fit to measured intermetallics also finds, with a wide scatter. That changes its energy above the hull only where elemental Sn is a competing phase."], "structure": {"cell": {"a": 4.467, "c": 5.836}, "sites": [["Rh", "4i", 0, 0.5, 0.2458], ["Pt", "1a", 0, 0, 0], ["Zn", "1b", 0, 0, 0.5], ["Zn", "1c", 0.5, 0.5, 0], ["Sn", "1d", 0.5, 0.5, 0.5]], "relaxed_in": "r²SCAN", "before_relaxation": {"source": "a calculated one from the Open Quantum Materials Database", "space_group": "P4/mmm", "cell": {"a": 4.502, "c": 5.932}, "sites": [["Rh", "4i", 0, 0.5, 0.2464], ["Pt", "1a", 0, 0, 0], ["Zn", "1b", 0, 0, 0.5], ["Zn", "1c", 0.5, 0.5, 0], ["Sn", "1d", 0.5, 0.5, 0.5]]}}, "values": {"formation_energy_eV_per_atom": -0.331, "energy_above_hull_meV_per_atom": 103, "cohesive_energy_eV_per_atom": 4.54, "band_gap_eV": 0.0, "states_at_fermi_level_per_eV_per_atom": 0.47, "unenhanced_sommerfeld_coefficient_mJ_per_K2_per_mol_of_atoms": 1.1, "density_g_per_cm3": 12.21, "volume_Å3_per_atom": 14.56, "magnetic_order": "none", "formation_energy_with_spin_orbit_eV_per_atom": -0.334, "band_gap_with_spin_orbit_eV": 0.0, "states_at_fermi_level_with_spin_orbit_per_eV_per_atom": 0.45, "dimensions_of_bonding": 3, "is_polar": false, "nearest_neighbours_Å": {"Rh–Pt": 2.65, "Rh–Zn": 2.65, "Rh–Sn": 2.68}, "neighbours": {"Rh": "2 Pt at 2.65 Å, 4 Zn (2 at 2.65 and 2 at 2.68 Å), 2 Sn at 2.68 Å and 2 Rh at 2.87 and 2.97 Å", "Pt": "8 Rh at 2.65 Å and 2 Zn at 2.92 Å", "Zn1": "8 Rh at 2.68 Å, 2 Pt at 2.92 Å and 4 Sn at 3.16 Å", "Zn2": "8 Rh at 2.65 Å and 2 Sn at 2.92 Å", "Sn": "8 Rh at 2.68 Å and 6 Zn (2 at 2.92 and 4 at 3.16 Å)"}, "lowest_mixture_of_other_formulas": [{"formula": "Rh3Sn", "space_group": "I4/mmm", "share_of_atoms": 0.5, "formation_energy_eV_per_atom": -0.289, "structure_is_from": "our own calculations"}, {"formula": "RhPtZn2", "space_group": "Fm-3m", "share_of_atoms": 0.5, "formation_energy_eV_per_atom": -0.58, "structure_is_from": "the Materials Project"}], "energy_above_that_mixture_meV_per_atom": 103}, "notes_on_the_results": {"notes": ["DFT reaches this structure both by itself and after a learned potential has taken the relaxation's first steps. No distortion of lower symmetry was looked for, except any that an order of spins or orbitals brings, so the crystal may be unstable against one.", "No lower state came from starting with parallel or opposed spins."]}, "run_times": {"relaxation_and_ground_state": ["The learned potential PET-MAD, first guess at the structure, which DFT may not use (8 atoms): 10 s on 4 vCPUs (AMD EPYC).", "r²SCAN single point, 12 runs: from 8 s (8 atoms, 256 k-points, light settings) to 53 s (16 atoms, 128 k-points, spin-polarised, light settings) on 4 vCPUs (Intel Xeon), summing to 4.3 min.", "r²SCAN relaxation, 2 runs (8 atoms, 288 k-points, spin-polarised, 10 steps): 33 to 36 s each on 16 vCPUs (Intel Xeon).", "r²SCAN relaxation, 2 runs (8 atoms): 12 s (108 k-points, 4 steps) and 16 s (360 k-points, 3 steps) on 4 vCPUs (Intel Xeon).", "r²SCAN single point with band energies (8 atoms, 392 k-points, bands at 175 k-points): 20 s on 4 vCPUs (Intel Xeon).", "r²SCAN single point with density of states (8 atoms, 245 k-points, 1,960-point k-mesh for the density of states): 15 s on 4 vCPUs (Intel Xeon).", "r²SCAN+SOC single point with density of states (8 atoms, 245 k-points, 1,960-point k-mesh for the density of states): 17 s on 16 vCPUs (AMD EPYC).", "Together these used 45 vCPU-minutes."]}}